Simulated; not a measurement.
{"formula": "Ba2Cu3O4Cl2", "space_group": "I4/mmm", "property": "relaxed structure and ground state", "method": {"name": "revPBE", "program": "dft", "in_general": "The crystal is relaxed with density functional theory in a plane-wave PAW code, using revPBE, a GGA functional, with spin. DFT starts from a learned potential's guess (PET-MAD or PET-OMat) where that lies near the starting structure, and from the starting structure too where the guess goes far. A few collinear magnetic orders are tried wherever a moment survives, and the relaxation keeps the starting symmetry unless such an order lowers it. All this is at 0 K, for perfectly ordered crystals, without zero-point energy, spin–orbit coupling, a Hubbard U or long-range dispersion forces.", "caveats": ["The ground state's runs didn't search the filling of the open d or f shell, so a state of lower energy, perhaps with a gap, may have been missed."]}, "structure": {"cell": {"a": 5.585, "c": 14.832}, "sites": [["Ba", "4e", 0, 0, 0.3639], ["Cu", "2a", 0, 0, 0], ["Cu", "4c", 0, 0.5, 0], ["O", "8h", 0.2459, 0.2459, 0], ["Cl", "4d", 0, 0.5, 0.25]], "relaxed_in": "revPBE", "starting_structure": "a measured one from the Crystallography Open Database", "before_relaxation": {"space_group": "I4/mmm", "cell": {"a": 5.517, "c": 13.808}, "sites": [["Ba", "4e", 0, 0, 0.36], ["Cu", "2a", 0, 0, 0], ["Cu", "4c", 0, 0.5, 0], ["O", "8h", 0.25, 0.25, 0], ["Cl", "4d", 0, 0.5, 0.25]]}}, "values": {"volume_Å3_per_atom": 21.03, "density_g_per_cm3": 4.31, "formation_energy_eV_per_atom": -1.442, "band_gap_eV": 0.0, "magnetic_order": "ferromagnetic", "net_spin_moment_μB_per_formula_unit": 0.74, "largest_atomic_spin_moment_μB": 0.43}, "measured": ["Measured at an unlisted temperature: a = 5.517 Å and c = 13.808 Å (Kipka and Müller-Buschbaum, Zeitschrift für anorganische und allgemeine Chemie, 1976; COD 2002172). The relaxed volume is 10.1% larger. In the measured cell, the relaxed fractional coordinates put every atom within 0.06 Å of its measured place."], "notes_on_the_results": {"notes": ["Relaxed Ba₂Cu₃O₄Cl₂: space group I4/mmm, 11 atoms in the primitive cell, 21.03 Å³ per atom, 4.31 g/cm³", "Neighbours: Ba has 4 O at 2.85 Å and 4 Cl at 3.26 Å. Cu1 has 4 O at 1.94 Å [CuO₄ square]. Cu2 has 4 O at 1.97 Å [CuO₄ square]. O has 3 Cu (1 at 1.94 and 2 at 1.97 Å) and 2 Ba at 2.85 Å. Cl has 4 Ba at 3.26 Å. The shortest Cu–Cu distance is 2.79 Å and Ba–Cu 3.45 Å.", "Formation energy: −1.442 eV per atom, from bcc Ba (space group Im-3m), fcc Cu (space group Fm-3m), O₂ molecules and Cl₂ molecules.", "Magnetism: undecided, since the lowest states are too close to rank with confidence. One has opposed spins and no net moment, and the results here are for another, which is ferromagnetic, with a net moment of 0.74 μB per formula unit (μ₀M = 0.038 T). The moments within atomic spheres, whose radii are about 0.4 of each atom's shortest bond and so grow with it, are Cu1 0.43, O 0.06 μB.", "This is the lowest state found from 19 collinear starts. On the structure relaxed from parallel spins, rougher runs with fewer k-points give the states these energies in meV per magnetic atom, by the share of Cu1–Cu1 pairs that are opposed: parallel, 0; none at 5.58 Å and all at 8.40 Å, 0.0; half at 5.58 Å and 3/4 at 8.40 Å, +7.4; all at 5.58 Å and half at 8.40 Å, +18.6. With the full k-points, and relaxed only where that promised a gain, the best other state lies within 0.1 meV per magnetic atom of it. The list leaves out the state without moments, which lies at +51. The atoms that count as magnetic here are 1/3 of the Cu.", "Band gap (revPBE): none, so it is a metal. Its electrons could fill whole bands, but these overlap the next by at least 0.93 eV. The density of states at the Fermi level, averaged over about 0.1 eV, is 0.24 per eV per atom. Its spin polarisation is 44%, in favour of the majority spin."]}, "run_times": {"this_calculation": ["revPBE single point, 24 runs: from 5 s (11 atoms, 100 k-points, light settings) to 39 s (22 atoms, 50 k-points, spin-polarised, light settings) on 4 vCPUs (AMD EPYC), summing to 6.6 min.", "revPBE single point, 3 runs (spin-polarised): from 21 s (22 atoms, 288 k-points) to 87 s (44 atoms, 144 k-points) on 16 vCPUs (AMD EPYC), summing to 2.4 min.", "revPBE relaxation (11 atoms, 200 k-points, spin-polarised, 6 steps): 14 s on 16 vCPUs (Intel Xeon).", "revPBE single point with band energies (11 atoms, 576 k-points, bands at 99 k-points, spin-polarised): 48 s on 16 vCPUs (AMD EPYC).", "Together these used 81 vCPU-minutes."]}}